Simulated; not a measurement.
{"formula": "MoPd7", "space_group": "I4/mmm", "property": "Bader charges", "method": {"name": "r²SCAN, with Bader's analysis of the density", "program": "our DFT code", "known_error": "In our tests on over 100 crystals, our DFT code's and VASP's mean charges of an element differed by 0.01 e in the median, and by about 0.3 e at most, in perchlorates, where our DFT code's match a calculation with all the electrons."}, "notes": ["Sites are numbered by element in the order of the structure's list, and are given only where an element's atoms differ by 0.05 e or more.", "A Bader charge is not an oxidation state: in a salt it's usually smaller, and in an alloy it also counts how the atoms share the space.", "Our own script averages the atoms' charges, and gives any maximum of the density on a bond between two like atoms of a non-metal or metalloid to those atoms.", "Electrons between the atoms, as in an electride, count as an atom's unless the density has a maximum there.", "The remaining notes are on the crystal's structure and ground state.", "r²SCAN can give a metal moments that are too large, or that the real one lacks, and can choose the wrong order."], "caution": "The crystal's structure or ground state is in some doubt; see the notes after the results.", "structure": {"cell": {"a": 3.922, "c": 15.501}, "sites": [["Mo", "2a", 0, 0, 0], ["Pd", "2b", 0, 0, 0.5], ["Pd", "4e", 0, 0, 0.2513], ["Pd", "8g", 0, 0.5, 0.1206]], "relaxed_in": "r²SCAN", "starting_structure": "a calculated one from the Alexandria database"}, "values": {"mean_charges_e": {"Mo": 1.1, "Pd": -0.16}, "charges_of_unlike_sites_e": {"Pd1": -0.26, "Pd2": -0.07, "Pd3": -0.18}, "mean_basin_volumes_Å3": {"Mo": 13.2, "Pd": 15.2}}, "ground_state": {"method": "r²SCAN", "program": "our DFT code", "energy_above_hull_meV_per_atom": 35, "magnetic_order": "antiferromagnetic", "kind_of_order_is_decided_in_this_method": false}, "notes_on_the_results": {"notes": ["The remaining notes are on the crystal's structure and ground state.", "The magnetic order is undecided, since the lowest states are too close to rank with confidence."]}, "run_times": {"this_property": ["Our DFT code, r²SCAN single point with Bader charges (16 atoms, 400 k-points, spin-polarised): 93 s on 16 vCPUs (AMD EPYC)."]}}